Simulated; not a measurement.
{"material": "amorphous Al₅₃Hf₃₆Si₁₁ oxide", "family": "amorphous high-κ oxides", "design": {"base": "Al", "second": "Hf", "second_percent": 36, "third": "Si", "third_percent": 11, "fourth": null, "fourth_percent": 0, "nitrogen": 0}, "nominal_atomic_percent": {"Al": 19.38, "Hf": 13.16, "O": 63.44, "Si": 4.02}, "method": "The learned potential PET-MAD-S 1.6 cooled 6 melts of about 100 atoms (starting temperature 3900 to 4400 K) at 87 to 96 K/ps, with its pressure corrected to DFT's, to 45% of their starting temperature, and then to 300 K in a few ps. r²SCAN+rVV10 then relaxed each glass's atoms and volume at 0 K. Springs kept the hot anions from pairing. So fast a quench leaves more disorder than a real glass has, and the composition may really crystallise or unmix. VASP then calculated the cells in r²SCAN+rVV10 at one k-point, without spin. A cell counts as relaxed if no force is over 0.15 eV/Å. A learned potential proposes how the ions follow a strain or a field, and directions in which it slides are pinned. That can leave one cell's modulus a fifth too high. The moduli are Voigt's averages, an upper bound. Neighbours are counted within 1.32 times the cation's usual distance to its three nearest anions, and their means are over the cations. The mean bond length averages each kind of bond's median. The formation energy is from the elements' crystals and molecules, whose runs had their own cutoff and k-meshes, with no correction. The electrons' responses are plain r²SCAN's. The spectrum is of independent electrons on a finer mesh, with the empty bands raised by HSE06's shift. Tauc's line is fitted where α is 30,000 to 200,000 per cm, and no gap is given where it ends well below the cells' lowest transitions. The index is at 633 nm, from ε∞ in a finite field, with that spectrum's dispersion.", "check_against_measurements": {"summary": "Against measurements on dense films and bulk glasses of oxides and oxynitrides, this method's mean error, and its root-mean-square error in a change, were: density 1% low and 5% (45 cases); Young's modulus 18% low and 21% (29 cases); index 1% high and 3% (34 cases); dielectric constant κ 3% low and 37% (76 cases); Tauc gap 13% low and 23% (31 cases, and 1 with no value). Over amorphous materials of all sorts, they were 1% high and 2% for 50 bond lengths, and 1% high and 13% for 53 coordination numbers. No formation energy or thermal conductivity was compared.", "properties": {"density": {"bar": "met", "least_change_taken_as_resolved": "12%"}, "Young's modulus": {"bar": "missed, with an error in a change of 21% (23% among films), against a bar of 11% and 64% for predicting no change", "least_change_taken_as_resolved": "26%"}, "refractive index": {"bar": "missed, with an error in a change of 4.1% among films, against a bar of 3.5% and 19% for predicting no change", "least_change_taken_as_resolved": "7%"}, "dielectric constant κ": {"bar": "missed, with an error in a change of 37% (45% among films), against a bar of 15% and 90% for predicting no change", "least_change_taken_as_resolved": "57%"}, "Tauc gap": {"bar": "missed, with an error in a change of 23%, against a bar of 9% and 39% for predicting no change", "least_change_taken_as_resolved": "26%"}, "mean bond length": {"bar": "missed, with an error in a change of 2.7% among films, against a bar of 2% and 22% for predicting no change", "least_change_taken_as_resolved": "4%"}, "mean coordination number": {"bar": "missed, with an error in a change of 13% (15% among films), against a bar of 10% and 69% for predicting no change", "least_change_taken_as_resolved": "17%"}}}, "density_g_per_cm3": {"mean": 5.644, "standard_error": 0.096, "cells": 6}, "youngs_modulus_gpa": {"mean": 141.044, "standard_error": 6.398, "cells": 6}, "refractive_index": {"mean": 1.822, "standard_error": 0.019, "cells": 4}, "static_dielectric_constant": {"mean": 11.542, "standard_error": 0.568, "cells": 4}, "tauc_gap_ev": {"mean": 5.941, "standard_error": 0.051, "cells": 4}, "mean_coordination": {"mean": 5.123, "standard_error": 0.079, "cells": 6}, "mean_bond_length_angstrom": {"mean": 1.924, "standard_error": 0.007, "cells": 6}, "formation_energy_ev_per_atom": {"mean": -3.364, "standard_error": 0.005, "cells": 6}, "reuss_lower_bound_on_youngs_modulus_gpa": 130.092, "neighbours": {"Al": {"O": {"number": 4.595, "median_distance_angstrom": 1.809}}, "Hf": {"O": {"number": 6.215, "median_distance_angstrom": 2.106}}, "O": {"Al": {"number": 1.403, "median_distance_angstrom": 1.809}, "Hf": {"number": 1.292, "median_distance_angstrom": 2.106}, "Si": {"number": 0.258, "median_distance_angstrom": 1.634}}, "Si": {"O": {"number": 4.083, "median_distance_angstrom": 1.634}}}, "spectrum": {"note": "Near and below the gap it includes the defect states that so fast a quench leaves.", "photon_energy_ev": [4.9, 5.4, 5.9, 6.4, 6.9, 7.4, 7.9, 8.4, 8.9], "epsilon_2": [0.0, 0.001, 0.032, 0.214, 0.814, 1.63, 2.365, 2.805, 3.107]}, "notes_on_the_results": {"remarks": ["HSE06's highest filled and lowest empty levels at Γ, which may be a defect's, lie 5.95, 5.50, 5.56, 5.49 eV apart in the cells. It puts the six levels on each side of the gap 1.16 eV further apart, on average, than r²SCAN does.", "Tauc's line is fitted to the cells' mean r²SCAN spectrum of independent electrons, raised by that much, where α is 30,000 to 200,000 cm⁻¹. α first reaches 10,000 cm⁻¹ at 6.05 eV and 100,000 cm⁻¹ at 6.80 eV.", "The cells' own indices are 1.854, 1.841, 1.768, 1.821, and those cells' mean density is 5.673 g/cm³."]}, "run_times": ["melt and quench on the learned potential PET-MAD-S 1.6 (with VASP's single points, to correct its pressure), 6 runs (96 to 104 atoms): 4,868 to 7,175 s each on 4 vCPUs (AMD EPYC, Intel Xeon).", "r²SCAN+rVV10 relaxation in VASP, 6 runs (96 to 104 atoms): 299 to 1,200 s each on 16 vCPUs (AMD EPYC).", "r²SCAN response to a field in VASP, 4 runs (96 to 104 atoms): 1,121 to 1,854 s each on 16 vCPUs (AMD EPYC).", "r²SCAN+rVV10 force constants in VASP, 4 runs (96 to 104 atoms): 415 to 844 s each on 16 vCPUs (AMD EPYC, Intel Xeon).", "r²SCAN+rVV10 elastic constants in VASP, 6 runs (96 to 104 atoms): 853 to 1,736 s each on 16 vCPUs (AMD EPYC, Intel Xeon).", "HSE06 levels in VASP, 4 runs (96 to 104 atoms): 128 to 243 s each on 16 vCPUs (AMD EPYC, Intel Xeon).", "r²SCAN optical spectrum in VASP, 4 runs (96 to 104 atoms): 355 to 767 s each on 16 vCPUs (AMD EPYC, Intel Xeon)."]}